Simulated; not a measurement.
{"formula": "W2RuB2", "space_group": "Immm", "property": "plasma frequency and Fermi velocity", "method": {"name": "r²SCAN", "program": "The DFT code and BoltzTraP2 26.3.1", "known_error": "In our tests on 28 metals, its plasma frequencies missed the measured ones by 13% in the median and were mostly too high, most of all in the magnets Fe and FeSn, at 1.7 and 2.6 times the measured."}, "notes": ["BoltzTraP2 interpolated the bands from 4302 irreducible k-points. The sums over the Fermi surface are at 300 K, without spin–orbit coupling. The plasma frequency is Drude's, unscreened. All electrons are taken to have one mean free path λ, which isn't calculated. Correlations that make electrons heavier are left out.", "These are the figures of the magnetic order that is given, and can change much with that order."], "caution": "The crystal's structure or ground state is in some doubt; see the notes after the results.", "structure": {"cell": {"a": 3.118, "b": 4.808, "c": 7.432}, "sites": [["W", "4i", 0, 0, 0.304], ["Ru", "2b", 0, 0.5, 0.5], ["B", "4g", 0, 0.3154, 0]], "relaxed_in": "r²SCAN", "starting_structure": "a calculated one from the Alexandria database"}, "values": {"plasma_frequency_eV": 4.54, "rms_fermi_velocity_1e5_m_per_s": 4.93, "resistivity_times_mean_free_path_1e-16_ohm_m2": 12.6, "lowest_plasma_frequency_eV": 3.32, "highest_plasma_frequency_eV": 5.2, "resistivity_times_mean_free_path_along_best_axis_1e-16_ohm_m2": 10.4, "resistivity_times_mean_free_path_along_worst_axis_1e-16_ohm_m2": 21.7}, "ground_state": {"method": "r²SCAN", "program": "dft", "energy_above_hull_meV_per_atom": 18, "magnetic_order": "antiferromagnetic"}, "notes_on_the_results": {"notes": ["The plasma frequency is 5.20 eV along b, 4.87 along a and 3.32 along c, with a root mean square of 4.54. On their own k-mesh, these sums have 0.36 states per eV and atom at the Fermi level.", "The resistivity times λ is 10.4 × 10⁻¹⁶ Ω m² along b, 10.5 along a and 21.7 along c, with a harmonic mean of 12.6.", "The remaining notes are on the crystal's structure and ground state.", "The crystal lies 18 meV per atom above another structure of this formula, one built by analogy with a form of Mo₂RuB₂, in space group Pnnm.", "DFT often gives a metal weak moments that the real one lacks, so this one's may not be real."]}, "run_times": {"this_property": ["r²SCAN single point with band energies, 12 runs (10 atoms, 1,024 k-points, spin-polarised): from 18 s (bands at 184 k-points) to 37 s (bands at 860 k-points) on 16 vCPUs (AMD EPYC), summing to 5.5 min.", "BoltzTraP2, band interpolation and Boltzmann transport, 3 runs (10 atoms): from 8 s (10 bands, 184 irreducible k-points) to 19 s (12 bands, 1,412 irreducible k-points) on 4 vCPUs (AMD EPYC), summing to 37 s.", "BoltzTraP2, band interpolation and Boltzmann transport (10 atoms, 12 bands, 4,302 irreducible k-points): 44 s on 32 vCPUs (AMD EPYC).", "Together these used 1.9 vCPU-hours."]}}